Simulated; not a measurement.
{"formula": "TiNb2Sn", "space_group": "P4_2/mmc", "property": "magnetocrystalline anisotropy and orbital moments", "method": {"name": "r²SCAN with spin–orbit coupling, in the projected form, by second variation, summed by tetrahedra", "program": "dft", "known_error": "On 20 ferromagnetic metals in our tests, given their measured structures and orders, it had the measured easy direction for 16 and the anisotropy constant within a factor of two for 10, but another order can reverse its sign. r²SCAN has no unique form for spins that can tilt. On 60 random magnets with small cells, in the DFT code but with smearing, older PAW data and coarser k-meshes, the spin–orbit part in its multicollinear form, which we trust less, differed from the projected form's by a median of 21%, and had the other sign for 6. In the projected form, second variation came within 10% of self-consistent runs for 56 of the 58 of those that had both."}, "notes": ["The anisotropy is for 0 K, and includes the dipolar energy. We haven't tested the orbital moments against measurements.", "The remaining notes are on the crystal's structure and ground state.", "r²SCAN can give a metal moments that are too large, or that the real one lacks, and can choose the wrong order."], "values": {"anisotropy_constant_MJ_per_m3": -0.16, "anisotropy_energy_meV_per_magnetic_atom": -0.076, "easy_plane_at_right_angles_to": "c", "direction_is_clear_of_the_k_point_error": true, "field_that_turns_it_out_of_the_plane_T": 2.0, "spin_magnetisation_T": 0.2, "orbital_moments_μB": {"spins along c": {"Ti": -0.022, "Nb": -0.004}, "spins along a": {"Ti": -0.023, "Nb": 0.0}}}, "structure": {"cell": {"a": 5.265, "c": 5.332}, "sites": [["Ti", "2e", 0, 0, 0.25], ["Nb", "4k", 0.2496, 0.5, 0.5], ["Sn", "2c", 0, 0.5, 0]], "relaxed_in": "r²SCAN", "starting_structure": "a calculated one from the Open Quantum Materials Database"}, "ground_state": {"method": "r²SCAN", "program": "dft", "energy_above_hull_meV_per_atom": 44, "magnetic_order": "ferromagnetic"}, "notes_on_the_results": {"notes": ["Spin–orbit coupling is added to the collinear state by second variation. In r²SCAN the spin moments within atomic spheres are Ti 0.73, Nb 0.07 μB.", "The spins lie in the plane at right angles to c. Along c they cost 0.076 meV per magnetic atom more, so K = −0.164 MJ/m³, to within about 0.041 from the k-points and how they are summed.", "In meV per magnetic atom, the energy along a less that along c is made of −0.045 from spin–orbit coupling in second variation with smearing, −0.037 from removing the smearing and +0.007 from the dipolar fields between the atoms (without a sample's shape). Half the change in each element's spin–orbit energy is Ti +0.005, Nb −0.032, Sn −0.017. That splits what two elements cause together equally between them, and would add up to the first part if second order were exact. The shares leave out what removing the smearing adds, so they are at best a rough guide to which element causes the anisotropy.", "Orbital moments are means over a site's atoms, projected on orthogonalised (Löwdin) atomic orbitals, in second variation, and positive where parallel to the atom's spin.", "As a magnet it has no easy axis, and so no magnetic hardness.", "The dipolar part is summed over the spin density of the run without spin–orbit coupling. It leaves out each atom's field on itself, taking an atom to be all the points that lie nearest to it.", "In its projected form, r²SCAN sees the spin density only along the direction that is being tested, so a tilt of the spins away from that direction has no exchange field.", "The finest k-mesh has 2,000 points. The directions' energies are summed on it by tetrahedra, which have no smearing but converge more slowly with the k-mesh. The density, the spin and orbital moments and the elements' shares have a Gaussian smearing of 0.1 eV. The PAW data and the cutoff, of 396 eV, are the defaults of the DFT code.", "The remaining notes are on the crystal's structure and ground state.", "Another structure of this formula, one from OQMD in space group Ama2, lies 6 meV per atom below the crystal."]}, "run_times": {"this_property": ["r²SCAN single point (8 atoms, 250 k-points, spin-polarised): 18 s on 4 vCPUs (Intel Xeon).", "NumPy and SciPy, dipolar sum over the spin density: 4 s on 4 vCPUs (Intel Xeon).", "r²SCAN single point with force-theorem magnetic anisotropy, continued from the converged state (8 atoms, 250 k-points, 2,000-point k-mesh for the non-self-consistent bands, spin-polarised): 1.7 min on 4 vCPUs (Intel Xeon).", "Together these used 8.1 vCPU-minutes."]}}